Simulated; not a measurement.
{"material": "amorphous SiO₂/largely crystalline HfO₂ with an oxide layer of 75% Ba and 25% Pb", "family": "dipole layers between amorphous silica and largely crystalline hafnia", "design": {"dopant": "Pb", "codopant": "Ba", "share": 75}, "added_cations_1e14_per_cm2": {"Ba": 5.44, "Pb": 1.81}, "method": "Learned potentials made this structure. NEP89 quenched the two films, and PET-MAD relaxed them, and then, with every mass set to 25 u, melted the middle of the stack at 5000 K, held it at 3200 K for 4.5 ps, cooled it to 1400 K in 9 ps and then to 100 K, and relaxed it. r²SCAN at 500 eV (PAW, Γ point, dipole correction) then relaxed it for up to 12 steps, towards 0.12 eV/Å. Atoms tagged 0 stayed where the potentials put them, and those tagged 2 moved as one body. The undoped stacks' and crystalline oxides' values were calculated beforehand in the DFT code, with the same PAW files. A threshold shift is the vacuum step of a blank, which is the same stack with a layer of HfO₂, less this stack's.", "check_against_measurements": "This method missed its check: for six elements, differences between mean shifts were 0.32 V off, where 0.25 was allowed and predicting no change gives 0.44. That supports a large change's direction, and not its size. The other quantities are unchecked. No measured shift was compared for Ba. No measured shift was compared for Pb.", "limits": "There is no silicon channel, gate metal or fixed charge, and the layer was put at the interface by hand. The potentials have no explicit long-range electrostatics. PET-MAD's energies favour large dipoles more than r²SCAN's do, so it probably exaggerates differences between layers. The slab's free faces can set its gap. The melt's height is fixed by an assumed volume for each oxide, which the added thickness mostly repeats.", "note": "This is one small glass. Its step scatters from glass to glass by 0.6 to 1.2 V, depending on the layer, so only the mean of many is a prediction. A state's shares are as the DFT code divides it among the atoms, and another division would give other shares.", "zero_of_the_shifts": "The blank only adds HfO₂ to HfO₂, which should shift nothing, yet its vacuum step lies 0.26 ± 0.05 V from that of the stack with no layer, for an unknown cause. So the zero of these shifts is unsure by about that much, and those from the blank were mostly more negative than the measured ones.", "threshold_shift_of_all_cells_V": {"mean": -1.368, "standard_error": 0.085, "cells": 128, "mean_from_the_stack_with_no_layer": -1.103}, "r2SCAN": {"vacuum_step_hafnia_less_silica_eV": -0.133, "slab_gap_eV": 3.319, "highest_filled_state_shares": {"Si": 0.0, "O": 0.95, "Hf": 0.02, "Pb": 0.01, "Ba": 0.01}, "lowest_empty_state_shares": {"Si": 0.02, "O": 0.46, "Hf": 0.08, "Pb": 0.11, "Ba": 0.32}, "threshold_shift_V": -1.888, "largest_force_left_eV_per_angstrom": 0.09, "dopants": {"Ba": {"effective_coordination_number": 4.92, "oxygen_bond_angstrom": 2.633, "share_of_its_oxygens_on_Si": 0.36, "share_of_its_oxygens_on_Hf": 0.64}, "Pb": {"effective_coordination_number": 3.29, "oxygen_bond_angstrom": 2.31, "share_of_its_oxygens_on_Si": 0.17, "share_of_its_oxygens_on_Hf": 0.83}}, "Si_O_Si_bridges": 45, "oxygens_on_one_Si": 6, "O_O_bonds": 0}, "structure_from_the_learned_potentials": {"cell_angstrom": [10.5, 10.5, 30.0], "elements": "Si O O Si O O Si O O O O O O O O O O O Si Si O Si O O O O Si Si O O Si O O Si Si O Si O Si Si O O O O Si Si O O O O O O O Si Si O O O Si Si Si O O Si O O O Si O O O Si O Hf Hf O Hf O O O Hf O O Hf O O O O O O Hf Hf Hf O O O O Hf O Hf Hf O O Hf Hf O O Hf O Hf Hf O Hf O Hf O Hf O O O O O Hf O O Hf O O O Hf O O O O O O O O O O O Hf O Hf Pb O O Ba Ba Ba O O Ba O O Ba O Ba O Pb", "tags": "1101100101110010011011110110010001000101000001111001001000110110100010101112221221122122211212112222111212211222211211112211221211212112212211121111111111111111", "positions_angstrom": [[2.336, 9.258, 13.383], [3.293, 6.809, 9.877], [6.627, 9.704, 5.575], [9.944, 0.57, 11.336], [7.139, 6.562, 12.258], [6.718, 4.893, 7.769], [4.509, 2.993, 8.482], [5.847, 3.005, 9.427], [7.6, 8.615, 7.867], [5.631, 1.026, 11.937], [4.58, 6.384, 11.951], [2.75, 8.27, 12.112], [5.556, 5.339, 5.432], [1.045, 4.351, 6.092], [4.253, 9.955, 10.111], [8.348, 3.036, 8.432], [1.243, 9.675, 5.706], [7.636, 4.794, 10.279], [0.415, 5.766, 11.093], [0.204, 8.68, 6.482], [0.245, 1.289, 12.588], [5.575, 10.203, 11.097], [2.564, 0.23, 12.675], [0.486, 7.108, 10.153], [4.457, 6.346, 7.551], [2.46, 2.777, 13.361], [3.054, 6.862, 11.477], [7.862, 9.688, 6.652], [9.864, 2.401, 6.395], [0.268, 4.306, 10.475], [4.021, 10.445, 8.592], [7.293, 3.114, 5.984], [2.915, 6.08, 5.459], [0.665, 2.812, 9.989], [3.371, 5.82, 8.614], [4.822, 3.277, 6.902], [7.117, 3.914, 9.013], [8.799, 8.272, 10.021], [1.555, 5.878, 6.348], [7.994, 5.179, 11.835], [3.652, 4.265, 9.031], [3.831, 10.454, 5.471], [1.917, 5.953, 7.929], [3.85, 1.557, 8.681], [6.113, 4.17, 6.43], [1.836, 1.655, 12.436], [6.793, 10.022, 9.995], [9.533, 5.854, 11.992], [3.277, 9.098, 14.666], [1.891, 1.73, 6.324], [5.171, 9.845, 7.61], [1.926, 2.224, 10.853], [8.015, 0.734, 7.14], [0.844, 2.901, 6.829], [5.882, 7.308, 11.545], [9.223, 9.119, 5.974], [2.683, 10.059, 7.756], [0.941, 3.118, 8.442], [10.375, 8.542, 9.638], [7.316, 8.61, 9.434], [2.395, 0.167, 6.269], [1.856, 5.817, 11.884], [9.95, 1.742, 10.19], [8.362, 2.306, 6.961], [0.254, 9.77, 10.651], [4.749, 7.971, 5.552], [0.517, 7.113, 6.091], [4.431, 6.442, 5.937], [6.281, 7.446, 9.964], [0.293, 8.938, 8.089], [8.612, 0.064, 12.026], [5.069, 9.499, 6.011], [7.617, 7.36, 20.809], [6.59, 2.094, 20.435], [8.964, 0.238, 19.231], [3.695, 9.096, 22.749], [4.812, 7.347, 23.038], [6.177, 0.344, 24.51], [2.548, 9.194, 18.794], [3.693, 5.601, 22.749], [4.81, 0.346, 23.035], [7.125, 3.553, 16.599], [7.644, 1.63, 18.581], [7.476, 9.09, 24.138], [3.695, 2.098, 22.747], [2.634, 5.257, 19.362], [8.945, 5.593, 22.75], [6.221, 2.09, 22.552], [8.62, 0.34, 24.56], [10.484, 6.135, 18.699], [8.972, 7.434, 19.289], [2.227, 9.094, 24.142], [1.01, 5.747, 20.379], [3.371, 3.848, 24.562], [5.035, 3.848, 20.888], [2.641, 2.312, 19.213], [8.62, 3.839, 24.559], [4.81, 3.849, 23.035], [8.625, 7.342, 24.566], [7.472, 2.09, 24.136], [3.811, 0.337, 19.203], [5.047, 9.051, 18.952], [7.588, 3.834, 20.395], [2.224, 2.097, 24.137], [3.788, 7.322, 19.163], [0.928, 3.847, 24.511], [8.947, 9.09, 22.749], [1.194, 9.126, 20.384], [3.615, 7.209, 17.217], [10.064, 7.342, 23.041], [10.06, 3.842, 23.036], [0.976, 9.085, 22.558], [7.475, 5.591, 24.138], [10.257, 7.406, 20.934], [6.415, 9.066, 20.455], [3.376, 7.349, 24.568], [1.021, 1.944, 20.367], [5.176, 5.617, 18.872], [5.066, 0.313, 20.871], [2.297, 0.317, 20.672], [6.223, 9.088, 22.554], [6.183, 7.342, 24.512], [3.986, 3.823, 19.094], [0.242, 3.844, 20.754], [6.178, 3.845, 24.51], [2.224, 5.597, 24.141], [10.255, 0.279, 20.913], [0.971, 2.09, 22.554], [7.729, 6.002, 18.649], [6.045, 1.878, 16.912], [6.222, 5.592, 22.553], [2.273, 7.412, 20.576], [0.973, 5.591, 22.556], [10.31, 9.09, 18.822], [10.407, 1.628, 18.756], [3.371, 0.348, 24.56], [8.944, 2.089, 22.746], [4.229, 0.614, 17.177], [0.933, 7.341, 24.517], [0.929, 0.346, 24.511], [5.226, 2.071, 18.96], [6.559, 5.6, 20.387], [5.092, 7.318, 20.884], [10.061, 0.341, 23.036], [3.076, 2.153, 15.734], [0.82, 8.898, 13.844], [7.625, 0.309, 20.772], [7.59, 1.699, 13.849], [9.073, 8.384, 13.075], [9.117, 3.842, 18.169], [5.143, 2.299, 14.967], [7.769, 9.063, 18.826], [5.33, 8.999, 16.159], [5.736, 8.836, 12.085], [7.571, 4.034, 12.812], [1.547, 8.354, 16.565], [4.284, 3.715, 17.103], [4.757, 3.338, 12.47], [7.026, 0.455, 16.008], [5.789, 5.308, 16.603]]}, "structure_after_r2SCAN": {"cell_angstrom": [10.5, 10.5, 30.0], "elements": "Si O O Si O O Si O O O O O O O O O O O Si Si O Si O O O O Si Si O O Si O O Si Si O Si O Si Si O O O O Si Si O O O O O O O Si Si O O O Si Si Si O O Si O O O Si O O O Si O Hf Hf O Hf O O O Hf O O Hf O O O O O O Hf Hf Hf O O O O Hf O Hf Hf O O Hf Hf O O Hf O Hf Hf O Hf O Hf O Hf O O O O O Hf O O Hf O O O Hf O O O O O O O O O O O Hf O Hf Pb O O Ba Ba Ba O O Ba O O Ba O Ba O Pb", "tags": "1101100101110010011011110110010001000101000001111001001000110110100010101112221221122122211212112222111212211222211211112211221211212112212211121111111111111111", "positions_angstrom": [[2.357, 9.2, 13.326], [3.33, 6.795, 9.873], [6.627, 9.704, 5.575], [10.065, 0.467, 11.278], [7.19, 6.696, 12.253], [6.718, 4.893, 7.769], [4.509, 2.993, 8.482], [5.848, 3.01, 9.416], [7.6, 8.615, 7.867], [5.714, 1.123, 11.757], [4.606, 6.465, 11.975], [2.711, 8.319, 11.972], [5.556, 5.339, 5.432], [1.045, 4.351, 6.092], [4.274, 9.952, 10.097], [8.348, 3.036, 8.432], [1.243, 9.675, 5.706], [7.633, 4.826, 10.272], [0.436, 5.768, 11.117], [0.204, 8.68, 6.482], [0.296, 1.231, 12.561], [5.62, 10.243, 11.038], [2.623, 0.226, 12.752], [0.525, 7.046, 10.102], [4.457, 6.346, 7.551], [2.507, 2.764, 13.37], [3.072, 6.878, 11.462], [7.862, 9.688, 6.652], [9.864, 2.401, 6.395], [0.317, 4.285, 10.524], [4.021, 10.445, 8.592], [7.293, 3.114, 5.984], [2.915, 6.08, 5.459], [0.702, 2.798, 10.002], [3.371, 5.82, 8.614], [4.822, 3.277, 6.902], [7.117, 3.914, 9.013], [8.853, 8.259, 9.988], [1.555, 5.878, 6.348], [7.998, 5.291, 11.82], [3.652, 4.265, 9.031], [3.831, 10.454, 5.471], [1.917, 5.953, 7.929], [3.85, 1.557, 8.681], [6.113, 4.17, 6.43], [1.885, 1.644, 12.448], [6.837, 10.028, 9.955], [9.554, 5.876, 11.996], [3.384, 8.857, 14.508], [1.891, 1.73, 6.324], [5.171, 9.845, 7.61], [1.97, 2.201, 10.856], [8.015, 0.734, 7.14], [0.844, 2.901, 6.829], [5.904, 7.387, 11.54], [9.223, 9.119, 5.974], [2.683, 10.059, 7.756], [0.941, 3.118, 8.442], [10.425, 8.498, 9.639], [7.372, 8.608, 9.441], [2.395, 0.167, 6.269], [1.888, 5.832, 11.904], [10.004, 1.706, 10.191], [8.362, 2.306, 6.961], [0.412, 9.739, 10.572], [4.749, 7.971, 5.552], [0.517, 7.113, 6.091], [4.431, 6.442, 5.937], [6.298, 7.474, 9.96], [0.293, 8.938, 8.089], [8.734, -0.093, 11.913], [5.069, 9.499, 6.011], [8.284, 6.658, 20.324], [7.267, 1.404, 19.966], [9.62, -0.454, 18.741], [4.377, 8.406, 22.264], [5.494, 6.658, 22.552], [6.859, -0.345, 24.025], [3.187, 8.511, 18.304], [4.375, 4.911, 22.264], [5.492, -0.344, 22.55], [7.755, 2.84, 16.058], [8.28, 0.903, 18.035], [8.158, 8.4, 23.653], [4.377, 1.408, 22.262], [3.29, 4.574, 18.894], [9.627, 4.904, 22.264], [6.903, 1.4, 22.066], [9.302, -0.35, 24.075], [11.161, 5.47, 18.186], [9.614, 6.737, 18.806], [2.909, 8.405, 23.657], [1.667, 5.06, 19.895], [4.053, 3.158, 24.076], [5.735, 3.177, 20.415], [3.298, 1.629, 18.756], [9.302, 3.149, 24.074], [5.492, 3.159, 22.55], [9.307, 6.652, 24.081], [8.154, 1.4, 23.651], [4.455, -0.349, 18.773], [5.692, 8.371, 18.453], [8.266, 3.135, 19.865], [2.906, 1.407, 23.652], [4.441, 6.643, 18.688], [1.61, 3.157, 24.026], [9.629, 8.4, 22.263], [1.846, 8.441, 19.909], [4.224, 6.494, 16.729], [10.746, 6.652, 22.556], [10.742, 3.152, 22.551], [1.658, 8.395, 22.073], [8.157, 4.901, 23.653], [10.919, 6.714, 20.437], [7.067, 8.373, 19.964], [4.058, 6.659, 24.083], [1.673, 1.26, 19.89], [5.836, 4.944, 18.415], [5.74, -0.388, 20.392], [2.958, -0.372, 20.206], [6.905, 8.398, 22.069], [6.865, 6.652, 24.026], [4.642, 3.144, 18.666], [0.902, 3.16, 20.252], [6.86, 3.155, 24.024], [2.906, 4.907, 23.656], [10.922, -0.414, 20.418], [1.653, 1.4, 22.068], [8.381, 5.304, 18.136], [6.672, 1.182, 16.478], [6.904, 4.902, 22.068], [2.934, 6.729, 20.088], [1.655, 4.901, 22.07], [10.954, 8.394, 18.328], [11.054, 0.946, 18.28], [4.053, -0.342, 24.075], [9.626, 1.399, 22.26], [4.875, -0.019, 16.747], [1.615, 6.651, 24.031], [1.611, -0.343, 24.026], [5.885, 1.386, 18.519], [7.228, 4.902, 19.916], [5.758, 6.642, 20.39], [10.743, -0.349, 22.551], [3.595, 1.482, 15.494], [0.864, 8.838, 13.834], [8.297, -0.375, 20.277], [7.908, 1.762, 13.498], [8.949, 8.617, 13.595], [9.79, 3.143, 17.649], [5.578, 1.725, 14.61], [8.421, 8.365, 18.341], [5.609, 8.393, 15.597], [5.74, 8.913, 12.073], [7.518, 4.177, 12.814], [1.944, 7.474, 16.241], [4.971, 3.064, 16.707], [4.833, 3.306, 12.494], [7.569, -0.211, 15.367], [6.465, 4.681, 16.19]]}, "run_times": ["melt and quench of 2 cells with the learned potential PET-MAD, 64 runs (160 atoms): 2,989 to 5,808 s each on 4 vCPUs (AMD EPYC, Intel Xeon).", "r²SCAN relaxation, 128 runs (160 atoms): 133 to 1,210 s each on 16 vCPUs (AMD EPYC, Intel Xeon).", "HSE06 single point, 4 runs (160 atoms): 426 to 1,100 s each on 16 vCPUs (AMD EPYC, Intel Xeon)."]}